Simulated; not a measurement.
{"formula": "InGa2Te4", "space_group": "I-42m", "property": "plasma frequency and Fermi velocity", "method": {"name": "r²SCAN+rVV10", "program": "The DFT code and BoltzTraP2 26.3.1", "known_error": "In our tests on 28 metals, its plasma frequencies missed the measured ones by 13% in the median and were mostly too high, most of all in the magnets Fe and FeSn, at 1.7 and 2.6 times the measured."}, "notes": ["BoltzTraP2 interpolated the bands from 625 irreducible k-points. The sums over the Fermi surface are at 300 K, without spin–orbit coupling. The plasma frequency is Drude's, unscreened. All electrons are taken to have one mean free path λ, which isn't calculated. Correlations that make electrons heavier are left out."], "structure": {"cell": {"a": 6.326, "c": 11.462}, "sites": [["In", "2a", 0, 0, 0], ["Ga", "4d", 0, 0.5, 0.25], ["Te", "8i", 0.2249, 0.2249, 0.3801]], "relaxed_in": "r²SCAN+rVV10", "starting_structure": "a calculated one from the Alexandria database"}, "values": {"plasma_frequency_eV": 2.97, "rms_fermi_velocity_1e5_m_per_s": 5.6, "resistivity_times_mean_free_path_1e-16_ohm_m2": 33.2, "lowest_plasma_frequency_eV": 1.63, "highest_plasma_frequency_eV": 3.46, "resistivity_times_mean_free_path_along_best_axis_1e-16_ohm_m2": 25.5, "resistivity_times_mean_free_path_along_worst_axis_1e-16_ohm_m2": 83.3}, "ground_state": {"method": "r²SCAN+rVV10", "program": "dft", "energy_above_hull_meV_per_atom": 105, "magnetic_order": "none"}, "notes_on_the_results": {"notes": ["The plasma frequency is 3.46 eV in the ab plane and 1.63 along c, with a root mean square of 2.97. On their own k-mesh, these sums have 0.35 states per eV and atom at the Fermi level.", "The resistivity times λ is 25.5 × 10⁻¹⁶ Ω m² in the ab plane and 83.3 along c, with a harmonic mean of 33.2."]}, "run_times": {"this_property": ["r²SCAN+rVV10 single point with band energies (7 atoms, 200 k-points, bands at 46 k-points): 18 s on 4 vCPUs (Intel Xeon).", "r²SCAN+rVV10 single point with band energies, 6 runs (7 atoms, 200 k-points): from 10 s (bands at 100 k-points) to 36 s (bands at 320 k-points) on 16 vCPUs, summing to 2.2 min.", "BoltzTraP2, band interpolation and Boltzmann transport, 4 runs (7 atoms, 3 bands): from 3 s (46 irreducible k-points) to 5 s (625 irreducible k-points) on 4 vCPUs (AMD EPYC), summing to 14 s.", "Together these used 38 vCPU-minutes."]}}